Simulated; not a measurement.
{"formula": "KTl2SbBr6", "space_group": "R3", "property": "relaxed structure and formation energy", "method": {"name": "r²SCAN+rVV10", "program": "our DFT code"}, "notes": ["A learned potential took the relaxation's first steps, and DFT finished it. No distortion of lower symmetry was looked for, except any that an order of spins or orbitals brings, so the crystal may be unstable against one.", "The values with spin–orbit coupling rest on a further run, with no atom moved. All the others leave it out. In our tests on six compounds, our DFT code and VASP differed by 0.01 eV per atom on average in the coupling's effect on the formation energy.", "The hull is built from a list of measured and predicted phases of these elements, in the same method. Most of those were relaxed by a learned potential and then loosely by DFT, which in a few left the potential's cell as it was.", "Without spin–orbit coupling, which lowers free atoms of Tl, Pb, Bi and Po, the cohesive energy is too high.", "A label such as Tl1 counts that element's sites, in the structure's order.", "The formation energy is relative to bcc K, hcp Tl, rhombohedral Sb and solid Br₂.", "Our list of phases has no other structure of this formula, so none was compared.", "Without spin–orbit coupling, the gap in r²SCAN+rVV10 of a halide of Tl or Pb is typically about 10% too narrow.", "With spin–orbit coupling a gap in r²SCAN+rVV10 is usually too narrow, so it needn't be nearer the real one than the gap without."], "caution": "Some of these results are doubtful; see the notes after them.", "structure": {"cell": {"a": 8.205, "c": 18.648}, "sites": [["K", "3a", 0, 0, 0], ["Tl", "3a", 0, 0, 0.224], ["Tl", "3a", 0, 0, 0.7414], ["Sb", "3a", 0, 0, 0.5139], ["Br", "9b", 0.0226, 0.7445, 0.6058], ["Br", "9b", 0.0713, 0.3459, 0.1019]], "relaxed_in": "r²SCAN+rVV10", "before_relaxation": {"source": "a calculated one from the Alexandria database", "space_group": "R3", "cell": {"a": 8.179, "c": 20.82}, "sites": [["K", "3a", 0, 0, 0], ["Tl", "3a", 0, 0, 0.2054], ["Tl", "3a", 0, 0, 0.7148], ["Sb", "3a", 0, 0, 0.5083], ["Br", "9b", 0.0269, 0.7414, 0.5919], ["Br", "9b", 0.0669, 0.352, 0.1007]]}}, "values": {"formation_energy_eV_per_atom": -1.015, "energy_above_hull_meV_per_atom": 51, "cohesive_energy_eV_per_atom": 2.75, "band_gap_eV": 3.04, "gap_is_direct": true, "least_direct_gap_eV": 3.04, "density_g_per_cm3": 4.81, "volume_Å3_per_atom": 36.24, "magnetic_order": "none", "formation_energy_with_spin_orbit_eV_per_atom": -0.975, "band_gap_with_spin_orbit_eV": 2.85, "least_direct_gap_with_spin_orbit_eV": 2.85, "dimensions_of_bonding": 3, "is_polar": true, "nearest_neighbours_Å": {"Sb–Br": 2.78, "K–Br": 3.13, "Tl–Br": 3.3}, "neighbours": {"K": "6 Br (3 at 3.13 and 3 at 3.22 Å) [KBr₆ octahedron, angles 80 to 108°]", "Tl1": "6 Br (3 at 3.30 and 3 at 3.45 Å)", "Tl2": "6 Br (3 at 3.31 and 3 at 3.35 Å)", "Sb": "6 Br (3 at 2.78 and 3 at 2.84 Å) [SbBr₆ octahedron, angles 86 to 96°]", "Br1": "1 Sb at 2.78 Å, 1 K at 3.13 Å and 2 Tl at 3.30 and 3.35 Å", "Br2": "1 Sb at 2.84 Å, 1 K at 3.22 Å and 2 Tl at 3.31 and 3.45 Å"}, "lowest_mixture_of_other_formulas": [{"formula": "K3Sb2Br9", "space_group": "P2_1/c", "share_of_atoms": 0.467, "formation_energy_eV_per_atom": -1.264, "structure_is_by_analogy": true}, {"formula": "TlBr", "space_group": "Pm-3m", "share_of_atoms": 0.267, "formation_energy_eV_per_atom": -0.954, "structure_is_from": "the Materials Project"}, {"formula": "Tl2SbBr5", "space_group": "Pnma", "share_of_atoms": 0.267, "formation_energy_eV_per_atom": -0.832, "structure_is_by_analogy": true}], "energy_above_that_mixture_meV_per_atom": 51}, "notes_on_the_results": {"notes": ["The crystal's relaxation moved far from the starting structure.", "Through its 6 Br, Tl1 shares edges with 3 Sb, and corners with 6 Tl (Tl–Br–Tl 109 to 123°). Through its 6 Br, Tl2 shares a face with 1 Sb, and corners with 6 Tl (Tl–Br–Tl 109 to 123°) and 3 Sb. Through its 6 Br, Sb shares a face with 1 Tl, edges with 3 Tl, and corners with 3 Tl. That count leaves out K.", "No moments survive from a start with parallel spins.", "The band gap is direct, at the zone-boundary point k = (0, 0, 1.5). Here k is in the reciprocal axes of the conventional cell."], "on_the_method": {"known_error": "On compounds with a large volume per atom in our tests, it missed measured formation enthalpies by 0.06 eV per atom and volumes by 1.7% on average. Its competing phases and elements may have used any of our builds. Put on one zero, their energies agreed within 0.13 meV per atom in nine of ten, but about one magnetic run in fifty ended in another state."}}, "run_times": {"relaxation_and_ground_state": ["The learned potential PET-MAD, first guess at the structure, which DFT may not use (10 atoms): 12 s on 4 vCPUs (Intel Xeon).", "Our DFT code, r²SCAN+rVV10 single point, 2 runs (10 atoms, 3×3×3 k-mesh): 9 s and 18 s (spin-polarised) on 4 vCPUs (Intel Xeon).", "Our DFT code, r²SCAN+rVV10 relaxation (10 atoms, 3×3×3 k-mesh, 9 steps): 31 s on 4 vCPUs (Intel Xeon).", "Our DFT code, r²SCAN+rVV10 relaxation (10 atoms, 5×5×5 k-mesh, 2 steps): 5 s on 16 vCPUs (AMD EPYC).", "Our DFT code, r²SCAN+rVV10 single point with band energies (10 atoms, 3×3×3 k-mesh, bands at 47 k-points): 6 s on 16 vCPUs (Intel Xeon).", "Our DFT code, r²SCAN+rVV10 single point with band energies (10 atoms, 3×3×3 k-mesh, bands at 3 k-points): 10 s on 4 vCPUs (Intel Xeon).", "Our DFT code, r²SCAN+rVV10+SOC single point with band energies, 2 runs (10 atoms, 3×3×3 k-mesh): 12 s (bands at 6 k-points) and 12 s (with a search for the band edges over many further k-points) on 16 vCPUs (Intel Xeon).", "Together these used 15 vCPU-minutes."]}}